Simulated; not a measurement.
{"formula": "LaAu2Zn4", "space_group": "Cmmm", "property": "Bader charges", "method": {"name": "r²SCAN, with Bader's analysis of the density", "program": "our DFT code", "known_error": "In our tests on over 100 crystals, our DFT code's and VASP's mean charges of an element differed by 0.01 e in the median, and by about 0.3 e at most, in perchlorates, where our DFT code's match a calculation with all the electrons."}, "notes": ["Sites are numbered by element in the order of the structure's list, and are given only where an element's atoms differ by 0.05 e or more.", "A Bader charge is not an oxidation state: in a salt it's usually smaller, and in an alloy it also counts how the atoms share the space.", "Our own script averages the atoms' charges, and gives any maximum of the density on a bond between two like atoms of a non-metal or metalloid to those atoms.", "Electrons between the atoms, as in an electride, count as an atom's unless the density has a maximum there.", "The values leave out spin–orbit coupling."], "values": {"mean_charges_e": {"La": 1.7, "Au": -1.09, "Zn": 0.12}, "charges_of_unlike_sites_e": {"Zn1": 0.06, "Zn2": 0.18}, "mean_basin_volumes_Å3": {"La": 22.6, "Au": 24.9, "Zn": 15.0}}, "structure": {"cell": {"a": 4.321, "b": 14.229, "c": 4.307}, "sites": [["La", "2a", 0, 0, 0], ["Au", "4j", 0, 0.4049, 0.5], ["Zn", "4i", 0, 0.3027, 0], ["Zn", "4j", 0, 0.1968, 0.5]], "relaxed_in": "r²SCAN", "starting_structure": "a calculated one from the Alexandria database"}, "ground_state": {"method": "r²SCAN", "program": "our DFT code", "energy_above_hull_meV_per_atom": 44, "magnetic_order": "none"}, "notes_on_the_results": {"notes": ["The remaining notes are on the crystal's structure and ground state.", "Another structure of this formula, one from Alexandria in space group P4_2/mnm, lies 29 meV per atom below the crystal."]}, "run_times": {"this_property": ["Our DFT code, r²SCAN single point with Bader charges (7 atoms, 672 k-points): 50 s on 4 vCPUs (Intel Xeon)."]}}